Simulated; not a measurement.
{"formula": "Ho(CH3ON)2(HCO2)3", "space_group": "C2", "property": "infrared spectrum", "method": {"name": "r²SCAN, from the harmonic vibrations at Γ and the Born charges", "program": "our DFT code", "known_error": "In our tests of r²SCAN on 200 measured infrared and Raman lines of 41 crystals, half of the frequencies were within 1.6% and nine in ten within 7%, soft ones worst, but no intensity was compared with a measurement; none of those tests used our PAW files with 4f in the core."}, "notes": ["By symmetry, the optical modes are 35A + 37B, seen in both Raman and infrared spectra.", "Only a few kinds of bond are examined in naming a mode's motion, so it may also stretch others.", "The lines are at their harmonic, transverse frequencies. Stability away from Γ wasn't calculated. Intensities are areas, averaged over directions and for a mole of the formula as it's written. A relative one has the largest as 100. Brackets give the direction of the field that is absorbed. Only the main shares of the kinetic energy are given.", "Harmonic stretches of bonds to H lie several per cent above the real ones.", "The remaining notes are on the crystal's structure and ground state.", "Another structure of this formula may hold other molecules, as an isomer does, and then isn't a form of the same compound.", "Ho is calculated as trivalent, with its 4f electrons held in the core, so their moment and levels are left out. Its PAW file is pslibrary's, regenerated with an added f projector that was set by agreement with VASP.", "The gap in r²SCAN is usually too narrow, but the 4f levels that are left out, above all Pr's and Tb's, can really lie inside a wide gap, and make the real one narrower still."], "caution": "Some of these results are doubtful; see the notes after them.", "structure": {"cell": {"a": 11.24, "b": 7.048, "c": 6.506, "beta": 108.93}, "sites": [["N", "4c", 0.151, 0, 0.9692], ["H", "2a", 0, 0.6039, 0], ["H", "4c", 0.0113, 0.978, 0.681], ["H", "4c", 0.1249, 0.1371, 0.9736], ["H", "4c", 0.1872, 0.148, 0.3881], ["H", "4c", 0.2197, 0.941, 0.0965], ["Ho", "2b", 0, 0.5179, 0.5], ["C", "2a", 0, 0.449, 0], ["C", "4c", 0.0884, 0.9002, 0.7979], ["C", "4c", 0.2386, 0.2195, 0.5421], ["O", "4c", 0.004, 0.3652, 0.831], ["O", "4c", 0.1116, 0.7322, 0.7652], ["O", "4c", 0.1473, 0.6857, 0.3713], ["O", "4c", 0.1755, 0.3309, 0.619]], "relaxed_in": "r²SCAN", "starting_structure": "a measured one from the Crystallography Open Database"}, "values": {"infrared_active_lines": 72, "strongest_line_cm-1": 1708, "its_intensity_km_per_mol": 1696, "total_intensity_km_per_mol": 13858, "highest_polar_longitudinal_frequency_cm-1": 3560, "lines": [{"frequency_cm-1": 75, "symmetry": "B (⊥ b)", "relative_intensity": 2, "raman_active": true, "kinetic_energy": "N 48%, C 18%"}, {"frequency_cm-1": 92, "symmetry": "A (∥ b)", "relative_intensity": 0, "raman_active": true, "kinetic_energy": "O 74%, C 20%"}, {"frequency_cm-1": 101, "symmetry": "B (⊥ b)", "relative_intensity": 0, "raman_active": true, "kinetic_energy": "O 60%, N 16%"}, {"frequency_cm-1": 102, "symmetry": "A (∥ b)", "relative_intensity": 0, "raman_active": true, "kinetic_energy": "O 34%, C 30%, H 22%"}, {"frequency_cm-1": 116, "symmetry": "B (⊥ b)", "relative_intensity": 3, "raman_active": true, "kinetic_energy": "O 46%, N 22%, H 16%", "motion": "turns CH₃ON groups"}, {"frequency_cm-1": 118, "symmetry": "B (⊥ b)", "relative_intensity": 0, "raman_active": true, "kinetic_energy": "O 43%, N 21%, C 18%", "motion": "shifts CH₃ON groups"}, {"frequency_cm-1": 120, "symmetry": "A (∥ b)", "relative_intensity": 0, "raman_active": true, "kinetic_energy": "N 44%, O 23%, C 20%", "motion": "shifts CH₃ON groups"}, {"frequency_cm-1": 126, "symmetry": "A (∥ b)", "relative_intensity": 0, "raman_active": true, "kinetic_energy": "C 31%, O 28%, H 21%"}, {"frequency_cm-1": 139, "symmetry": "B (⊥ b)", "relative_intensity": 4, "raman_active": true, "kinetic_energy": "C 35%, O 30%, H 19%"}, {"frequency_cm-1": 142, "symmetry": "A (∥ b)", "relative_intensity": 0, "raman_active": true, "kinetic_energy": "N 36%, O 31%"}, {"frequency_cm-1": 150, "symmetry": "A (∥ b)", "relative_intensity": 0, "raman_active": true, "kinetic_energy": "O 76%", "motion": "turns HCO₂ groups"}, {"frequency_cm-1": 155, "symmetry": "B (⊥ b)", "relative_intensity": 0, "raman_active": true, "kinetic_energy": "C 45%, H 22%, O 22%"}, {"frequency_cm-1": 171, "symmetry": "B (⊥ b)", "relative_intensity": 17, "raman_active": true, "kinetic_energy": "O 61%, Ho 17%"}, {"frequency_cm-1": 171, "symmetry": "A (∥ b)", "relative_intensity": 4, "raman_active": true, "kinetic_energy": "O 57%, C 19%"}, {"frequency_cm-1": 176, "symmetry": "B (⊥ b)", "relative_intensity": 9, "raman_active": true, "kinetic_energy": "O 40%, C 21%, N 19%"}, {"frequency_cm-1": 183, "symmetry": "A (∥ b)", "relative_intensity": 6, "raman_active": true, "kinetic_energy": "O 48%, Ho 19%"}, {"frequency_cm-1": 189, "symmetry": "B (⊥ b)", "relative_intensity": 3, "raman_active": true, "kinetic_energy": "O 43%, H 28%, C 21%"}, {"frequency_cm-1": 207, "symmetry": "B (⊥ b)", "relative_intensity": 0, "raman_active": true, "kinetic_energy": "O 39%, C 30%, H 22%"}, {"frequency_cm-1": 210, "symmetry": "B (⊥ b)", "relative_intensity": 3, "raman_active": true, "kinetic_energy": "O 56%"}, {"frequency_cm-1": 210, "symmetry": "A (∥ b)", "relative_intensity": 0, "raman_active": true, "kinetic_energy": "O 84%", "motion": "turns HCO₂ groups"}, {"frequency_cm-1": 219, "symmetry": "A (∥ b)", "relative_intensity": 2, "raman_active": true, "kinetic_energy": "C 39%, H 32%, O 20%", "motion": "turns CH₃ON groups"}, {"frequency_cm-1": 224, "symmetry": "B (⊥ b)", "relative_intensity": 5, "raman_active": true, "kinetic_energy": "O 59%"}, {"frequency_cm-1": 241, "symmetry": "A (∥ b)", "relative_intensity": 2, "raman_active": true, "kinetic_energy": "O 55%, N 20%, C 17%"}, {"frequency_cm-1": 244, "symmetry": "B (⊥ b)", "relative_intensity": 5, "raman_active": true, "kinetic_energy": "O 73%"}, {"frequency_cm-1": 253, "symmetry": "A (∥ b)", "relative_intensity": 3, "raman_active": true, "kinetic_energy": "O 85%"}, {"frequency_cm-1": 255, "symmetry": "B (⊥ b)", "relative_intensity": 3, "raman_active": true, "kinetic_energy": "O 80%"}, {"frequency_cm-1": 264, "symmetry": "A (∥ b)", "relative_intensity": 2, "raman_active": true, "kinetic_energy": "O 67%", "motion": "stretches Ho–O"}, {"frequency_cm-1": 269, "symmetry": "B (⊥ b)", "relative_intensity": 0, "raman_active": true, "kinetic_energy": "O 75%, C 16%", "motion": "turns HCO₂ groups"}, {"frequency_cm-1": 278, "symmetry": "A (∥ b)", "relative_intensity": 0, "raman_active": true, "kinetic_energy": "O 84%"}, {"frequency_cm-1": 286, "symmetry": "B (⊥ b)", "relative_intensity": 5, "raman_active": true, "kinetic_energy": "O 83%", "motion": "stretches Ho–O"}, {"frequency_cm-1": 630, "symmetry": "B (⊥ b)", "relative_intensity": 29, "raman_active": true, "kinetic_energy": "H 60%, O 18%", "motion": "bends CH₃ON groups"}, {"frequency_cm-1": 632, "symmetry": "B (⊥ b)", "relative_intensity": 14, "raman_active": true, "kinetic_energy": "H 52%, O 21%", "motion": "bends CH₃ON groups"}, {"frequency_cm-1": 632, "symmetry": "A (∥ b)", "relative_intensity": 4, "raman_active": true, "kinetic_energy": "O 37%, H 29%, C 21%", "motion": "bends CH₃ON groups"}, {"frequency_cm-1": 679, "symmetry": "A (∥ b)", "relative_intensity": 1, "raman_active": true, "kinetic_energy": "H 84%", "motion": "bends CH₃ON groups"}, {"frequency_cm-1": 769, "symmetry": "A (∥ b)", "relative_intensity": 6, "raman_active": true, "kinetic_energy": "O 49%, H 28%, C 21%", "motion": "bends HCO₂ groups"}, {"frequency_cm-1": 783, "symmetry": "B (⊥ b)", "relative_intensity": 8, "raman_active": true, "kinetic_energy": "O 45%, H 34%, C 20%", "motion": "bends HCO₂ groups"}, {"frequency_cm-1": 797, "symmetry": "A (∥ b)", "relative_intensity": 3, "raman_active": true, "kinetic_energy": "O 71%, C 23%", "motion": "bends HCO₂ groups"}, {"frequency_cm-1": 832, "symmetry": "B (⊥ b)", "relative_intensity": 5, "raman_active": true, "kinetic_energy": "H 51%, O 30%, C 17%", "motion": "bends CH₃ON groups"}, {"frequency_cm-1": 835, "symmetry": "A (∥ b)", "relative_intensity": 0, "raman_active": true, "kinetic_energy": "H 54%, O 28%, C 16%", "motion": "bends CH₃ON groups"}, {"frequency_cm-1": 1049, "symmetry": "B (⊥ b)", "relative_intensity": 2, "raman_active": true, "kinetic_energy": "H 69%, C 28%", "motion": "bends CH₃ON groups"}, {"frequency_cm-1": 1057, "symmetry": "B (⊥ b)", "relative_intensity": 0, "raman_active": true, "kinetic_energy": "H 54%, C 39%", "motion": "bends HCO₂ groups"}, {"frequency_cm-1": 1058, "symmetry": "A (∥ b)", "relative_intensity": 0, "raman_active": true, "kinetic_energy": "H 68%, C 29%", "motion": "bends CH₃ON groups"}, {"frequency_cm-1": 1066, "symmetry": "B (⊥ b)", "relative_intensity": 0, "raman_active": true, "kinetic_energy": "H 55%, C 38%", "motion": "bends HCO₂ groups"}, {"frequency_cm-1": 1067, "symmetry": "A (∥ b)", "relative_intensity": 0, "raman_active": true, "kinetic_energy": "H 58%, C 36%", "motion": "bends HCO₂ groups"}, {"frequency_cm-1": 1139, "symmetry": "B (⊥ b)", "relative_intensity": 0, "raman_active": true, "kinetic_energy": "H 60%, N 24%, O 16%", "motion": "bends CH₃ON groups"}, {"frequency_cm-1": 1146, "symmetry": "A (∥ b)", "relative_intensity": 0, "raman_active": true, "kinetic_energy": "H 60%, N 23%, O 16%", "motion": "bends CH₃ON groups"}, {"frequency_cm-1": 1371, "symmetry": "B (⊥ b)", "relative_intensity": 8, "raman_active": true, "kinetic_energy": "H 42%, C 33%, N 22%"}, {"frequency_cm-1": 1371, "symmetry": "A (∥ b)", "relative_intensity": 28, "raman_active": true, "kinetic_energy": "O 46%, C 34%, H 19%", "motion": "stretches C–O"}, {"frequency_cm-1": 1380, "symmetry": "A (∥ b)", "relative_intensity": 0, "raman_active": true, "kinetic_energy": "O 43%, C 34%, H 20%", "motion": "stretches C–O symmetrically"}, {"frequency_cm-1": 1387, "symmetry": "B (⊥ b)", "relative_intensity": 18, "raman_active": true, "kinetic_energy": "O 42%, H 29%, C 28%", "motion": "stretches C–O"}, {"frequency_cm-1": 1390, "symmetry": "A (∥ b)", "relative_intensity": 0, "raman_active": true, "kinetic_energy": "H 36%, C 35%"}, {"frequency_cm-1": 1392, "symmetry": "B (⊥ b)", "relative_intensity": 2, "raman_active": true, "kinetic_energy": "H 66%, O 23%"}, {"frequency_cm-1": 1395, "symmetry": "A (∥ b)", "relative_intensity": 7, "raman_active": true, "kinetic_energy": "H 53%, O 25%, C 18%"}, {"frequency_cm-1": 1401, "symmetry": "B (⊥ b)", "relative_intensity": 9, "raman_active": true, "kinetic_energy": "H 65%, O 21%"}, {"frequency_cm-1": 1412, "symmetry": "A (∥ b)", "relative_intensity": 7, "raman_active": true, "kinetic_energy": "H 76%, O 16%", "motion": "bends CH₃ON groups"}, {"frequency_cm-1": 1421, "symmetry": "B (⊥ b)", "relative_intensity": 13, "raman_active": true, "kinetic_energy": "H 82%", "motion": "bends HCO₂ groups"}, {"frequency_cm-1": 1562, "symmetry": "B (⊥ b)", "relative_intensity": 56, "raman_active": true, "kinetic_energy": "C 48%, H 32%, O 16%", "motion": "stretches C–O antisymmetrically"}, {"frequency_cm-1": 1600, "symmetry": "A (∥ b)", "relative_intensity": 9, "raman_active": true, "kinetic_energy": "C 55%, H 24%, O 20%", "motion": "stretches C–O antisymmetrically"}, {"frequency_cm-1": 1612, "symmetry": "A (∥ b)", "relative_intensity": 17, "raman_active": true, "kinetic_energy": "H 60%, C 21%", "motion": "bends CH₃ON groups"}, {"frequency_cm-1": 1616, "symmetry": "B (⊥ b)", "relative_intensity": 60, "raman_active": true, "kinetic_energy": "C 50%, H 30%, O 18%", "motion": "stretches C–O antisymmetrically"}, {"frequency_cm-1": 1625, "symmetry": "B (⊥ b)", "relative_intensity": 97, "raman_active": true, "kinetic_energy": "C 53%, H 23%, O 20%", "motion": "stretches C–O antisymmetrically"}, {"frequency_cm-1": 1708, "symmetry": "A (∥ b)", "relative_intensity": 100, "raman_active": true, "kinetic_energy": "C 61%", "motion": "stretches C–O"}, {"frequency_cm-1": 1728, "symmetry": "B (⊥ b)", "relative_intensity": 48, "raman_active": true, "kinetic_energy": "C 53%, H 22%"}, {"frequency_cm-1": 2973, "symmetry": "A (∥ b)", "relative_intensity": 4, "raman_active": true, "kinetic_energy": "H 93%", "motion": "stretches C–H"}, {"frequency_cm-1": 2975, "symmetry": "B (⊥ b)", "relative_intensity": 12, "raman_active": true, "kinetic_energy": "H 92%", "motion": "stretches C–H"}, {"frequency_cm-1": 3039, "symmetry": "B (⊥ b)", "relative_intensity": 5, "raman_active": true, "kinetic_energy": "H 92%", "motion": "stretches C–H"}, {"frequency_cm-1": 3042, "symmetry": "A (∥ b)", "relative_intensity": 4, "raman_active": true, "kinetic_energy": "H 92%", "motion": "stretches C–H"}, {"frequency_cm-1": 3105, "symmetry": "A (∥ b)", "relative_intensity": 3, "raman_active": true, "kinetic_energy": "H 92%", "motion": "stretches C–H"}, {"frequency_cm-1": 3370, "symmetry": "B (⊥ b)", "relative_intensity": 75, "raman_active": true, "kinetic_energy": "H 95%", "motion": "stretches N–H"}, {"frequency_cm-1": 3372, "symmetry": "A (∥ b)", "relative_intensity": 1, "raman_active": true, "kinetic_energy": "H 95%", "motion": "stretches N–H"}, {"frequency_cm-1": 3544, "symmetry": "B (⊥ b)", "relative_intensity": 20, "raman_active": true, "kinetic_energy": "H 91%", "motion": "stretches N–H antisymmetrically"}, {"frequency_cm-1": 3548, "symmetry": "A (∥ b)", "relative_intensity": 60, "raman_active": true, "kinetic_energy": "H 91%", "motion": "stretches N–H antisymmetrically"}]}, "ground_state": {"method": "r²SCAN", "program": "our DFT code", "energy_above_hull_meV_per_atom": 121, "magnetic_order_without_4f_moments": "none"}, "notes_on_the_results": {"notes": ["The second strongest line, at 1625 cm⁻¹, is 97% as strong as the strongest, so a small error could make them change places.", "The Born charges, as means over directions and each element's atoms, are −1.00 for N, 0.21 for H, 4.16 for Ho, 1.54 for C and −1.47 for O. A line's dipole needn't follow from the mean Born charges, since their principal values run from −1.73 to −0.57 for N, from −0.26 to 0.90 for H, from 0.24 to 3.37 for C and from −3.03 to −0.63 for O.", "The remaining notes are on the crystal's structure and ground state.", "Another structure of this formula, one from the Materials Project in space group C222_1, lies 7 meV per atom below the crystal."]}, "run_times": {"this_property": ["Our DFT code, r²SCAN DFPT Γ-point phonons, permittivity and Born charges with their ground state (25 atoms, 48 k-points): 15 min on 16 vCPUs (Intel Xeon)."]}}